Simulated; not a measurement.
{"formula": "CsF", "space_group": "Fm-3m", "property": "the gap in a hybrid made for molecules, with unscreened exchange at long range", "method": {"name": "a long-range corrected hybrid, starting from the crystal as relaxed in r²SCAN", "program": "dft", "settings": {"hybrid": "LC-wPBE"}, "run_in": "LC-ωPBE", "as_run": ["The DFT code calculated the crystal as relaxed in r²SCAN, with no atom moved, in LC-ωPBE, which has no exact exchange at short range and 100% at long range, on PBE."], "in_general": "CAM-B3LYP (Yanai et al., 2004) and LC-ωPBE (Vydrov and Scuseria, 2006) lack a crystal's screening. Spin–orbit coupling and zero-point motion are left out. Allowing for those, in our tests CAM-B3LYP's gaps were 1 to 3 eV too wide in semiconductors and main-group oxides, and LC-ωPBE's 4 to 5, reaching 5 and 7 with partly filled d shells. CAM-B3LYP was within about 1 eV in alkali halides and alkaline-earth fluorides. The DFT code gives the levels and the moments. Our own scripts find the band edges, taking levels between the k-mesh's points from a like hybrid of shorter range."}, "notes": ["The DFT code calculated the crystal as relaxed in r²SCAN, with no atom moved, in LC-ωPBE, which has no exact exchange at short range and 100% at long range, on PBE."], "structure": {"cell": {"a": 6.012}, "sites": [["Cs", "4a", 0, 0, 0], ["F", "4b", 0.5, 0.5, 0.5]], "relaxed_in": "r²SCAN", "starting_structure": "a measured one from the Crystallography Open Database"}, "values": {"band_gap_by_LC-ωPBE_in_eV": 12.67}, "notes_on_the_results": {"notes": ["Band gap (LC-ωPBE): 12.67 eV, indirect, from X to Γ. The least direct gap is 12.98 eV, at X. r²SCAN's own gap is 6.14 eV, and its least direct gap is 6.23 eV."]}, "run_times": {"this_calculation": ["LC-ωPBE single point (2 atoms, 5×5×5 k-mesh): 12 s on 16 vCPUs (Intel Xeon).", "The DFT code, double-range-separated hybrid single point with band energies (2 atoms, 5×5×5 k-mesh, bands at 2 k-points): 6 s on 16 vCPUs (AMD EPYC).", "Together these used 4.8 vCPU-minutes."]}}